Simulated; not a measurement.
{"property": "hyperfine couplings of a paramagnetic defect, as ESR and ENDOR would see them", "host": "rutile SnO₂", "formula": "SnO2", "defect": "Sb on a site of Sn next to a vacancy of Sn", "symbol": "Sb_Sn–v_Sn", "charge": -2, "spin_S": "1/2", "method": "Every coupling is calculated by DFT, and not measured, in the plane-wave PAW program VASP 6.6.1 (a patched build), with the tensors as in Szász, Hornos, Marsman and Gali (Phys. Rev. B 88, 075202). Each is under its method's name: the screened hybrid HSE06; DD-PBE0, an unscreened hybrid with a share of 1/ε∞ = 0.243 of exact exchange (with ε∞ from r²SCAN in our DFT code); the meta-GGA r²SCAN; or the GGA PBEsol. With less exact exchange a trapped carrier tends to spread further. The cell has 120 sites, on r²SCAN's lattice from our DFT code, with the Γ point alone, a cutoff of 400 eV and the PAW files O, Sb_d_GW and Sn_d_GW. The starting structure and the spin came from an earlier search over sites, shapes and spins, in r²SCAN and HSE06 in our DFT code. HSE06 relaxed it at that spin, aiming at forces under 0.05 eV/Å. Each method was then made self-consistent at that one structure and spin, from HSE06's orbitals. The contact term includes VASP's perturbative term for the core's polarisation at O, which VASP finds with a GGA's potential in every method. It leaves out the frozen core's polarisation at Sb and Sn. The calculation is scalar-relativistic, with no spin–orbit coupling, and so has no g shift and no orbital term. It has no vibrations either. Nuclear spins, moments and abundances are from EasySpin's table, after Stone (IAEA INDC(NDS)-0658 and 0650).", "lab_check": "For nuclei other than transition-metal guests' own, the method passed its check against 73 measured couplings of 45 centres: HSE06's median error in a coupling's size was 7%, with 65 within 30%. DD-PBE0's was 7%, r²SCAN's 10% and PBEsol's 19%. HSE06's median error in 16 measured quadrupole couplings' sizes was 8%, and 58 of 71 centres had the point group of their source's model. Signs weren't checked, and many of the measured values were read from abstracts or from others' tables. Another 8 measured centres have no finished calculation.", "known_error": "In tests in HSE06 on a few centres, the largest coupling of the atom with the most spin changed by up to 7% in a cell twice as large (5 centres, in SiC, AlN, Si₃N₄ and HfO₂), by up to 3% with a higher cutoff and finer grids (9 centres), and by under 1% when relaxed further (10). In the first two of those tests, weaker couplings changed by up to 11% and 6%. All of those were at the Γ point. For five more centres in smaller cells of InGaZnO₄, In₂O₃ and ZnO, three of them at a mean-value point, the higher cutoff and finer grids changed none by over 4%. In narrower gaps the spin reaches further, and the errors are larger: for Se⁺ in Si, in PBEsol, 512 sites on a mesh changed the nearest Si's coupling by about 20%, and a weaker one by over a factor of two. Each PAW file was tested on a few small radicals or free ions, against all-electron X2C in PySCF in the same functional, with the coupling's operator by our own code. Each isotope below has VASP's error in a for the worst test with s-like spin, and for the worst with pure p or d spin, whose a comes from polarisation alone, where there was such a test. Those errors are percentages of the all-electron HSE06 value, and a positive one lies on the side away from zero. With p or d spin, much of r²SCAN's and PBEsol's difference from HSE06 in a is this error in the core's treatment, so b and the atoms' spins compare the functionals more fairly. The field gradients weren't tested in that way. Quadrupole couplings of B, Zn, Ga, Ge and In may be somewhat off. Searching 61 defects again, with three times the random moves, found a lower state at 7 of their 183 stable charges (4%).", "definitions": "Couplings are for H = S·A·I, with the state's whole spin S, and include the sign of the isotope's magnetic moment. The isotropic part a is the contact term. The axial part b is half of the dipolar principal value of largest size, so an axial tensor has a + 2b along its axis and a − b across it. At g = 2, 28.0 MHz splits a line by 1 mT. Vzz is the electric field gradient's principal value of largest size, and η is |Vxx − Vyy|/|Vzz|. In the methods other than HSE06, b and Vzz are from the principal values whose axes lie nearest to HSE06's. An atom's spin is the net spin, in electrons, of all the space that is nearer to it than to any other atom, so a vacancy's is shared among its neighbours. The parts by angular momentum are those within its PAW sphere, which misses much of a diffuse orbital and can take in some of a neighbour's. Places are in Å from the defect's middle. They and the axes are in the Cartesian frame of the primitive cell below. A small v is a vacancy.", "notes": ["Its relaxation ended with a force of 0.07 eV/Å."], "structure_in_HSE06": {"in_words": "One Sb lies on a 6-fold site of Sn, with 6 O at 1.88 to 2.07 Å. A 6-fold site of Sn is empty, 3.11 Å from the Sb.", "atoms_as_element_x_y_z_spin": ["Sb 0.00 0.00 1.56 0.00", "O -0.95 0.97 0.26 0.00", "O 0.96 -0.98 0.25 0.00", "O -1.44 -1.43 1.66 0.00", "O 1.44 1.42 1.66 0.00", "O -0.90 0.90 3.19 0.00", "O 0.90 -0.90 3.19 0.00", "O 1.54 1.47 -1.58 0.01", "O -1.50 -1.51 -1.56 0.00", "O -0.96 0.99 -3.29 0.01", "O 0.83 -1.16 -3.35 0.91"]}, "spin_on_all_atoms_by_element": {"HSE06": {"O": 1.01, "Sb": 0.0, "Sn": -0.01}, "DD-PBE0": {"O": 1.01, "Sb": 0.0, "Sn": -0.01}, "r²SCAN": {"O": 1.02, "Sb": 0.0, "Sn": -0.02}, "PBEsol": {"O": 1.02, "Sb": 0.0, "Sn": -0.02}}, "isotopes": {"¹²¹Sb": {"I": "5/2", "γ/2π_MHz/T": 10.255, "Q_barn": -0.543, "natural_abundance_percent": 57.21, "tests_on_radicals": {"with s-like spin": {"all_electron_a_in_HSE06_MHz": 2781, "VASP's_error_percent": {"HSE06": 3, "r²SCAN": -2, "PBEsol": 7}}, "with pure p spin": {"all_electron_a_in_HSE06_MHz": -213, "VASP's_error_percent": {"HSE06": 0, "r²SCAN": 128, "PBEsol": -37}}, "VASP's_error_in_b_in_HSE06_percent": 0}}, "¹⁷O": {"I": "5/2", "γ/2π_MHz/T": -5.774, "Q_barn": -0.0256, "natural_abundance_percent": 0.038, "tests_on_radicals": {"with s-like spin": {"all_electron_a_in_HSE06_MHz": -275, "VASP's_error_percent": {"HSE06": 3, "r²SCAN": 15, "PBEsol": 6}}, "with pure p spin": {"all_electron_a_in_HSE06_MHz": -58.8, "VASP's_error_percent": {"HSE06": 5, "r²SCAN": 69, "PBEsol": 19}}, "VASP's_error_in_b_in_HSE06_percent": 2}}, "¹¹⁹Sn": {"I": "1/2", "γ/2π_MHz/T": -15.966, "natural_abundance_percent": 8.59, "tests_on_radicals": {"with s-like spin": {"all_electron_a_in_HSE06_MHz": -4108, "VASP's_error_percent": {"HSE06": -2, "r²SCAN": -3, "PBEsol": 4}}, "with pure p spin": {"all_electron_a_in_HSE06_MHz": -1134, "VASP's_error_percent": {"HSE06": -9, "r²SCAN": -22, "PBEsol": 8}}, "VASP's_error_in_b_in_HSE06_percent": 0}}}, "about_the_shells": "No symmetry was imposed on the runs. The approximate point group has those of the crystal's operations that keep the nearby atoms within 0.07 Å (0.2 Å in a flexible network, if its bonds match), and the main spins and their couplings within 15%, in HSE06 or on a mesh if one was run. Spins and tensors are averaged over it, since the supercell and its k-point often have less symmetry than the defect. Where they split like nuclei by more than that, the group found is too low. A shell is the nuclei of one element that lie about as far from the defect's middle and whose principal values match within about 5% of the largest, by symmetry or by chance. Its values are their mean, and its place, neighbours and axis are those of one of them. Only the defect's own atoms, those with the most spin and the most strongly coupled are given, and none that lies nearly as close to the defect's image in the next cell. The values are for one frozen structure, whose spin can be gathered on fewer atoms than ESR finds. A real centre that hops or tunnels between like distortions shows their average, and one on another of the host's sites may differ.", "approximate_point_group": "C1", "shells": [{"nucleus": "¹²¹Sb", "count": 1, "role": "the defect's own", "place_Å": "0.00 0.00 1.56", "from_the_nearest_atom_with_the_most_spin_Å": 5.11, "neighbours": "6 O at 1.88 to 2.07 Å", "spin_on_each_atom": {"HSE06": 0.0, "DD-PBE0": 0.0, "r²SCAN": 0.0, "PBEsol": 0.0}, "isotropic_a_MHz": {"HSE06": -0.81, "DD-PBE0": -0.84, "r²SCAN": -1.07, "PBEsol": -2.14}, "axial_b_MHz": {"HSE06": 0.15, "DD-PBE0": 0.15, "r²SCAN": 0.14, "PBEsol": 0.13}, "principal_values_in_HSE06_MHz": [-1.0, -0.93, -0.51], "axis_of_b_in_HSE06": "-0.21 0.17 0.96", "quadrupole_coupling_eQVzz/h_MHz": {"HSE06": -137, "DD-PBE0": -137, "r²SCAN": -125, "PBEsol": -118}, "η_in_HSE06": 0.92}, {"nucleus": "¹⁷O", "count": 1, "role": "the one with the most spin in HSE06", "place_Å": "0.83 -1.16 -3.35", "neighbours": "2 Sn at 2.06 to 2.09 Å", "spin_on_each_atom": {"HSE06": 0.912, "DD-PBE0": 0.91, "r²SCAN": 0.84, "PBEsol": 0.66}, "spin_in_its_sphere_in_HSE06": {"s": 0.013, "p": 0.723}, "isotropic_a_MHz": {"HSE06": -50.5, "DD-PBE0": -50.2, "r²SCAN": -100, "PBEsol": -22.6}, "core's_part_of_a_in_HSE06_MHz": 114, "axial_b_MHz": {"HSE06": -133, "DD-PBE0": -133, "r²SCAN": -125, "PBEsol": -95.3}, "principal_values_in_HSE06_MHz": [-317, 85.0, 81.0], "axis_of_b_in_HSE06": "0.18 0.71 0.68", "quadrupole_coupling_eQVzz/h_MHz": {"HSE06": -14.2, "DD-PBE0": -14.2, "r²SCAN": -12.8, "PBEsol": -8.33}, "η_in_HSE06": 0.69}, {"nucleus": "¹¹⁹Sn", "count": 1, "place_Å": "2.44 -2.43 -3.13", "from_the_nearest_atom_with_the_most_spin_Å": 2.06, "neighbours": "6 O at 2.02 to 2.08 Å", "spin_on_each_atom": {"HSE06": -0.007, "DD-PBE0": -0.007, "r²SCAN": -0.007, "PBEsol": -0.006}, "spin_in_its_sphere_in_HSE06": {"s": -0.006, "p": -0.008, "f": 0.003}, "isotropic_a_MHz": {"HSE06": 246, "DD-PBE0": 246, "r²SCAN": 263, "PBEsol": 256}, "axial_b_MHz": {"HSE06": 5.32, "DD-PBE0": 5.27, "r²SCAN": 5.44, "PBEsol": 3.75}, "principal_values_in_HSE06_MHz": [257, 245, 237], "axis_of_b_in_HSE06": "0.78 -0.58 0.23"}, {"nucleus": "¹¹⁹Sn", "count": 1, "place_Å": "-0.09 0.10 -4.75", "from_the_nearest_atom_with_the_most_spin_Å": 2.09, "neighbours": "6 O at 1.93 to 2.12 Å", "spin_on_each_atom": {"HSE06": -0.005, "DD-PBE0": -0.005, "r²SCAN": -0.006, "PBEsol": -0.006}, "spin_in_its_sphere_in_HSE06": {"s": -0.004, "p": -0.007, "d": -0.001, "f": 0.002}, "isotropic_a_MHz": {"HSE06": 156, "DD-PBE0": 155, "r²SCAN": 178, "PBEsol": 225}, "axial_b_MHz": {"HSE06": 6.22, "DD-PBE0": 6.15, "r²SCAN": 6.13, "PBEsol": 4.66}, "principal_values_in_HSE06_MHz": [168, 150, 149], "axis_of_b_in_HSE06": "-0.57 0.61 -0.55"}, {"nucleus": "¹⁷O", "count": 1, "place_Å": "1.45 -3.30 -4.74", "from_the_nearest_atom_with_the_most_spin_Å": 2.62, "neighbours": "3 Sn at 2.07 to 2.09 Å", "spin_on_each_atom": {"HSE06": 0.064, "DD-PBE0": 0.065, "r²SCAN": 0.088, "PBEsol": 0.112}, "spin_in_its_sphere_in_HSE06": {"s": 0.002, "p": 0.059}, "isotropic_a_MHz": {"HSE06": -13.1, "DD-PBE0": -12.9, "r²SCAN": -16.6, "PBEsol": -8.54}, "core's_part_of_a_in_HSE06_MHz": 9.8, "axial_b_MHz": {"HSE06": -12.0, "DD-PBE0": -12.1, "r²SCAN": -15.7, "PBEsol": -18.3}, "principal_values_in_HSE06_MHz": [-37.2, -1.48, -0.76], "axis_of_b_in_HSE06": "-0.37 0.80 0.48", "quadrupole_coupling_eQVzz/h_MHz": {"HSE06": 5.82, "DD-PBE0": 5.8, "r²SCAN": 5.21, "PBEsol": 4.85}, "η_in_HSE06": 0.08}, {"nucleus": "¹¹⁹Sn", "count": 1, "place_Å": "2.36 -2.35 -6.34", "from_the_nearest_atom_with_the_most_spin_Å": 3.56, "neighbours": "6 O at 2.06 to 2.07 Å", "spin_on_each_atom": {"HSE06": -0.001, "DD-PBE0": -0.001, "r²SCAN": -0.001, "PBEsol": -0.001}, "spin_in_its_sphere_in_HSE06": {"s": -0.001, "p": -0.001}, "isotropic_a_MHz": {"HSE06": 23.2, "DD-PBE0": 23.4, "r²SCAN": 35.1, "PBEsol": 36.9}, "axial_b_MHz": {"HSE06": -0.86, "DD-PBE0": -0.86, "r²SCAN": -1.04, "PBEsol": -0.95}, "principal_values_in_HSE06_MHz": [24.7, 23.5, 21.5], "axis_of_b_in_HSE06": "-0.17 0.65 0.74"}, {"nucleus": "¹¹⁹Sn", "count": 1, "place_Å": "-0.02 -4.78 -4.76", "from_the_nearest_atom_with_the_most_spin_Å": 3.98, "neighbours": "6 O at 2.04 to 2.09 Å", "spin_on_each_atom": {"HSE06": 0.0, "DD-PBE0": 0.0, "r²SCAN": -0.001, "PBEsol": -0.001}, "spin_in_its_sphere_in_HSE06": {"p": -0.001}, "isotropic_a_MHz": {"HSE06": 20.5, "DD-PBE0": 20.5, "r²SCAN": 31.3, "PBEsol": 35.0}, "axial_b_MHz": {"HSE06": -0.33, "DD-PBE0": -0.33, "r²SCAN": -0.39, "PBEsol": -0.38}, "principal_values_in_HSE06_MHz": [21.0, 20.6, 19.8], "axis_of_b_in_HSE06": "-0.22 0.82 0.52"}, {"nucleus": "¹¹⁹Sn", "count": 1, "place_Å": "-2.33 2.35 -3.16", "from_the_nearest_atom_with_the_most_spin_Å": 4.73, "neighbours": "6 O at 1.94 to 2.10 Å", "spin_on_each_atom": {"HSE06": 0.0, "DD-PBE0": 0.0, "r²SCAN": 0.0, "PBEsol": 0.0}, "isotropic_a_MHz": {"HSE06": 12.3, "DD-PBE0": 12.0, "r²SCAN": 21.2, "PBEsol": 36.0}, "axial_b_MHz": {"HSE06": -1.12, "DD-PBE0": -1.13, "r²SCAN": -1.93, "PBEsol": -3.03}, "principal_values_in_HSE06_MHz": [13.5, 13.4, 10.1], "axis_of_b_in_HSE06": "-0.67 0.70 0.24"}], "agreement_between_methods": {"about": "Each is against HSE06. The overlap is 1 − Σ|s − s′|/Σ(|s| + |s′|) over all atoms, and is 1 where their spins are the same. The counts and the mean are over the shells above that have a principal value of 5 MHz or more in HSE06, and the mean is of the changes' sizes, in the principal value whose axis lies nearest to that of HSE06's largest. DD-PBE0 has nearly HSE06's share of exact exchange in this host, so their agreement is little test.", "DD-PBE0": {"overlap_of_the_atoms'_spins": 1.0, "shells_with_the_same_sign_of_a": "7 of 7", "same_strongest_shell": true, "mean_change_in_the_largest_principal_value_percent": 1}, "r²SCAN": {"overlap_of_the_atoms'_spins": 0.93, "shells_with_the_same_sign_of_a": "7 of 7", "same_strongest_shell": true, "mean_change_in_the_largest_principal_value_percent": 34}, "PBEsol": {"overlap_of_the_atoms'_spins": 0.75, "shells_with_the_same_sign_of_a": "7 of 7", "same_strongest_shell": false, "mean_change_in_the_largest_principal_value_percent": 60}}, "host_crystal": {"space_group": "P4_2/mnm", "primitive_cell_Å": ["0.0000 0.0000 3.2007", "4.7596 0.0000 0.0000", "0.0000 4.7596 0.0000"], "supercell_matrix": [[-2, 2, -1], [2, -1, -2], [-2, -2, 1]], "nearest_image_Å": 12.4}, "run_times": ["a rough start in PBEsol or PBEsol+U, an HSE06 relaxation, and the couplings in HSE06 and then in the three other methods, in VASP (119 atoms): 6,226 s on 16 vCPUs (AMD EPYC)."]}